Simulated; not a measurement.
{"formula": "Cs3Sb", "space_group": "P6_3/mmc", "property": "Mössbauer parameters", "of": {"nucleus": "121Sb"}, "method": {"name": "r²SCAN+rVV10", "program": "dft", "known_error": "In our tests its isomer shifts missed 16 measured ones by 0.5 mm/s on average, and its quadrupole couplings missed 83 measured ones of various elements, three of them Sb's, by 10% in the median."}, "notes": ["The parameters are for atoms at rest. Velocities are for the γ ray of 37.13 keV. The coupling is eQVzz, for the ground level's tabulated quadrupole moment Q of −543 mb (Stone, IAEA, INDC(NDS)-0833, 2021).", "The isomer shift is against InSb, from the density at the nucleus by a straight line that is fitted to the measured shifts of 16 sites. In our tests that line put InSb itself at +0.47 mm/s, and not at zero. How well it ranks similar crystals hasn't been tested.", "Spin–orbit coupling is left out, which can move the gradients at and beside Sb. In our tests it moved some heavy elements' by next to nothing, and Bi's in Bi₂Se₃ by over half."], "caution": "The crystal's structure or ground state is in some doubt; see the notes after the results.", "values": {"sites": {"Sb": {"isomer_shift_mm_per_s": 0.66, "quadrupole_coupling_mm_per_s": -1.29, "Vzz_1e21_V_per_m2": 2.94, "asymmetry": 0, "Vzz_axis": "along c (towards a neighbouring Cs)"}}}, "structure": {"cell": {"a": 6.547, "c": 11.599}, "sites": [["Cs", "2b", 0, 0, 0.25], ["Cs", "4f", "1/3", "2/3", 0.5843], ["Sb", "2c", "1/3", "2/3", 0.25]], "relaxed_in": "r²SCAN+rVV10", "starting_structure": "a calculated one from the Open Quantum Materials Database"}, "ground_state": {"method": "r²SCAN+rVV10", "program": "dft", "energy_above_hull_meV_per_atom": 29, "magnetic_order": "none"}, "notes_on_the_results": {"notes": ["By Löwdin's projections, Sb's valence shell holds 1.63 s and 3.93 p electrons, of which the p orbital along the axis of Vzz holds 1.30 electrons, and the two across it 1.31 each on average. These counts move charge from anions to cations, so they compare only between sites with like neighbours, and to about 0.03 electron. In our tests an imbalance of under 0.2 electron followed the gradient poorly. In a few test crystals an s electron was worth about −19 mm/s of shift, and a p electron +1.", "The remaining notes are on the crystal's structure and ground state.", "The crystal lies 29 meV per atom above another structure of this formula, one from our own calculations in space group Pmmn.", "Another structure of this formula, one from the Materials Project in space group Fm-3m, lies 23 meV per atom below the crystal.", "In r²SCAN+rVV10, a gap as narrow as this crystal's is often half the real one, or less."]}, "run_times": {"this_property": ["r²SCAN+rVV10 single point with electric field gradients (8 atoms, 144 k-points): 26 s on 4 vCPUs (Intel Xeon).", "r²SCAN+rVV10 single point (8 atoms, 144 k-points): 32 s on 4 vCPUs (Intel Xeon).", "Together these used 3.9 vCPU-minutes."]}}